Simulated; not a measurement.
{"formula": "Tl2Pb2US6", "space_group": "C2/m", "property": "band gap", "method": {"name": "HSE06, without phonons or spin–orbit coupling, but for the values that name the coupling", "program": "dft", "known_error": "In our three tests on gaps that end in an empty f level, HSE06 without spin–orbit coupling lay 0 to 1.1 eV above the measured optical gap."}, "notes": ["The change that spin–orbit coupling makes to the gap is from HSE06 made self-consistent with it.", "Coordinates of k are in the reciprocal axes of the conventional cell."], "structure": {"cell": {"a": 7.238, "b": 12.274, "c": 7.566, "beta": 109.08}, "sites": [["Tl", "4g", 0, 0.1745, 0], ["Pb", "4h", 0, 0.332, 0.5], ["U", "2c", 0, 0, 0.5], ["S", "4i", 0.2135, 0, 0.2878], ["S", "8j", 0.2175, 0.1483, 0.7036]], "relaxed_in": "r²SCAN+rVV10", "starting_structure": "a calculated one from the Alexandria database"}, "values": {"band_gap_eV": 2.11, "gap_type": "indirect", "valence_top_at": "Γ", "conduction_bottom_at": "zone-boundary point k = (0.5, 0.5, 0)", "least_direct_gap_eV": 2.18, "least_direct_gap_at": "zone-boundary point k = (0.5, 0.5, 0)", "band_gap_with_spin_orbit_eV": 1.86, "least_direct_gap_with_spin_orbit_eV": 1.9}, "ground_state": {"method": "r²SCAN+rVV10", "program": "dft", "energy_above_hull_meV_per_atom": 47, "band_gap_eV": 1.17, "band_gap_with_spin_orbit_eV": 0.97, "magnetic_order": "none"}, "notes_on_the_results": {"notes": ["The coupling changes the ground state's gap by at most a third, and on average narrows its direct gaps by under a third of the least one, so the bands are taken not to be inverted by it."]}, "run_times": {"this_property": ["HSE06 single point with band energies, 3 runs (11 atoms): from 1.8 min (18 k-points, bands at 7 k-points) to 3.7 min (63 k-points, bands at 8 k-points) on 16 vCPUs, summing to 8.1 min.", "HSE06+SOC single point with band energies (11 atoms, 30 k-points, bands at 3 k-points): 8.7 min on 32 vCPUs (Intel Xeon).", "Together these used 6.8 vCPU-hours."]}}